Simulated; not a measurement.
{"formula": "CsCa3Cu4Cl12", "space_group": "R32", "property": "electric field gradients and quadrupole couplings", "method": {"name": "r²SCAN+U+rVV10 (U = 3 eV on Cu)", "program": "dft", "known_error": "In our tests on 74 crystals, none a known magnet or with a U, 83 quadrupole couplings lay typically 10% from the measured ones, but small ones can be far off, and in four salts with nearly degenerate d orbitals Fe's Mössbauer splittings were mostly 1.6 to 3 times too large."}, "notes": ["The gradients are for atoms at rest. Vzz is the tensor's principal value of largest size. A coupling is the size of eQVzz/h, for the isotope's tabulated quadrupole moment Q (Stone, IAEA, INDC(NDS)-0833, 2021). A site's number counts its element's sites in the structure's order.", "The gradients are those of the magnetic state, whose order, uneven filling of the orbitals or slight distortion can give a site a gradient or an asymmetry that the structure's symmetry forbids. Where it makes a site's atoms differ, the largest is given. An NQR line leaves out the hyperfine field of that order, which would split it.", "The remaining notes are on the crystal's structure and ground state.", "r²SCAN+U+rVV10 can choose the wrong magnetic order, or give one to a crystal that really has none."], "caution": "Some of these results are doubtful; see the notes after them.", "values": {"sites": {"Cs": {"Vzz_1e21_V_per_m2": 1.72, "asymmetry": 0.0, "isotope": "133Cs", "quadrupole_coupling_size_MHz": 0.143, "highest_NQR_line_MHz": 0.031}, "Ca": {"Vzz_1e21_V_per_m2": -0.27, "asymmetry": 0.74, "isotope": "43Ca", "quadrupole_coupling_size_MHz": 0.27, "highest_NQR_line_MHz": 0.055}, "Cu1": {"Vzz_1e21_V_per_m2": 9.71, "asymmetry": 0.0, "Vzz_axis": "along c", "isotope": "63Cu", "quadrupole_coupling_size_MHz": 51.6, "highest_NQR_line_MHz": 25.8}, "Cu2": {"Vzz_1e21_V_per_m2": 3.19, "asymmetry": 0.82, "Vzz_axis": "along c", "isotope": "63Cu", "quadrupole_coupling_size_MHz": 17.0, "highest_NQR_line_MHz": 9.39}, "Cl1": {"Vzz_1e21_V_per_m2": 9.7, "asymmetry": 0.53, "isotope": "35Cl", "quadrupole_coupling_size_MHz": 19.2, "highest_NQR_line_MHz": 10.0}, "Cl2": {"Vzz_1e21_V_per_m2": 8.37, "asymmetry": 0.55, "isotope": "35Cl", "quadrupole_coupling_size_MHz": 16.5, "highest_NQR_line_MHz": 8.67}, "Cl3": {"Vzz_1e21_V_per_m2": 9.01, "asymmetry": 0.19, "isotope": "35Cl", "quadrupole_coupling_size_MHz": 17.8, "highest_NQR_line_MHz": 8.95}}}, "structure": {"cell": {"a": 14.104, "c": 9.932}, "sites": [["Cs", "3a", 0, 0, 0], ["Ca", "9d", 0.5642, 0, 0], ["Cu", "3b", 0, 0, 0.5], ["Cu", "9e", 0.4259, 0, 0.5], ["Cl", "9e", 0.5871, 0, 0.5], ["Cl", "9e", 0.8418, 0, 0.5], ["Cl", "18f", 0.052, 0.2222, 0.1811]], "relaxed_in": "r²SCAN+U+rVV10 (U = 3 eV on Cu)", "starting_structure": "a calculated one from the Alexandria database"}, "ground_state": {"method": "r²SCAN+U+rVV10", "program": "dft", "energy_above_hull_meV_per_atom": 100, "magnetic_order": "ferromagnetic", "kind_of_order_is_decided_in_this_method": false}, "notes_on_the_results": {"notes": ["By Löwdin's projections, Cu1's d orbitals hold 9.88 electrons, and dxy + dx²−y² − (dxz + dyz)/2 − dz² is −0.03, with z along the axis of Vzz; Cu2's d orbitals hold 9.72 electrons, and dxy + dx²−y² − (dxz + dyz)/2 − dz² is −0.20, with z along the axis of Vzz. These counts move charge from anions to cations, so they compare only between sites with like neighbours, and to about 0.03 electron. A positive imbalance makes Vzz more positive, but uneven p orbitals, which aren't counted, often outweigh it.", "At Cs, Ca, Cl1, Cl2 and Cl3, a coarser mesh of k-points may change the gradient by up to a quarter, or by 0.04 × 10²¹ V/m² where it is small.", "Where the asymmetry is near 1, Vzz's sign and axis say little.", "The remaining notes are on the crystal's structure and ground state.", "The magnetic order is undecided, since the lowest states are too close to rank with confidence.", "The electrons with a U may settle in several states, and this is the lowest that a search found in this cell.", "The ground state's Fermi level lies less than 0.1 eV below a gap of about 3.8 eV, with 1 hole between them for every 20 atoms. A functional without exact exchange, or a high symmetry, can spread out a carrier that the real crystal traps.", "The crystal comes out as a metal with its U, which suits insulators: a U favours moments, and an order of charges or orbitals that would open a gap can be missed."]}, "run_times": {"this_property": ["r²SCAN+U+rVV10 single point with electric field gradients, 2 runs (20 atoms, spin-polarised): 99 s (448 k-points) and 1.9 min (180 k-points) on 16 vCPUs.", "r²SCAN+U+rVV10 single point (20 atoms, 6×6×6 k-mesh, spin-polarised): 3.2 min on 16 vCPUs (Intel Xeon).", "Together these used 1.8 vCPU-hours."]}}